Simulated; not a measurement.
{"formula": "In2TiO5", "space_group": "Pnma", "property": "point defect", "of": {"defect": "Sn on In's site", "site": ["In", "4c", 0.1725, 0.25, 0.7395]}, "method": {"name": "HSE06 supercell at one k-point, with the atoms held where r²SCAN left them after a search in PBEsol, and corrected for its size", "program": "VASP 6.6.1, with our DFT code for the band gap and the permittivities, and pydefect 0.10.1 for the correction", "known_error": "Twenty donors' levels were 0.13 eV from measured ones on average, but the eight deeper than 0.1 eV were 0.3 off and the worst 1.2."}, "notes": ["Only the nearest neighbours are listed, so longer bonds may be left out.", "A shallow level's depth isn't the hybrid's own, since the model takes its mass and permittivity from the study in r²SCAN. In such a compound of Ti, HSE06's gap may be too wide as well as too narrow, and the levels' depths err with it.", "The remaining notes are on the crystal's structure and ground state.", "The gap in r²SCAN is typically 20 to 30% too narrow, by our tests."], "caution": "Some of these results are doubtful; see the notes after them.", "structure": {"cell": {"a": 7.277, "b": 3.5, "c": 14.955}, "sites": [["In", "4c", 0.0999, 0.25, 0.0835], ["In", "4c", 0.1725, 0.25, 0.7395], ["Ti", "4c", 0.1088, 0.25, 0.4222], ["O", "4c", 0.2411, 0.25, 0.3195], ["O", "4c", 0.3464, 0.25, 0.4957], ["O", "4c", 0.3714, 0.25, 0.1487], ["O", "4c", 0.4264, 0.25, 0.9545], ["O", "4c", 0.4391, 0.25, 0.6756]], "relaxed_in": "r²SCAN", "starting_structure": "a calculated one from the Materials Project"}, "values": {"host_band_gap_eV": 3.69, "stable_charges": [1, 0], "transition_levels": [{"charges": "+1/0", "above_valence_band_eV": 3.69, "below_conduction_band_eV": 0.0, "kind": "shallow donor"}]}, "ground_state": {"method": "r²SCAN", "program": "our DFT code", "energy_above_hull_meV_per_atom": 0, "magnetic_order": "none"}, "notes_on_the_results": {"notes": ["Charges from +1 to −1 were calculated, in a supercell of 128 atoms whose images lie 10.1 Å apart. There, at one mean-value k-point, away from Γ, VASP relaxed ten defect structures with PBEsol, and then, with r²SCAN, the best at each charge that the defect held. A relaxation stops, often at its first step in the second functional, once it is predicted to gain under 4 meV more in the first or 8 meV in the second, and that gain is counted. One that runs out of steps may have up to 50 meV left. The size correction (after Kumagai and Oba) uses a static permittivity of 18 to 28 by axis. Of two sites it is on the one that is lowest at a charge of +1, by 0.09 eV in PBEsol. Its other charges were started only there, and on another site its levels may differ.", "VASP then ran HSE06 on three of the defect's structures and on the perfect cell, with the atoms held. Those are the states that were stable in r²SCAN or might become so, and the hybrid hasn't tested any other charge. The valence-band top is the perfect cell's highest level, moved by r²SCAN's step from its k-point to the true top, and the gap of 3.7 eV is HSE06's by our DFT code.", "As the Fermi level rises through the gap, the defect's charge goes from +1 to 0. (+1/0) is shallow: no deeper state of its electron was found, and a hydrogen-like model with a calculated band mass of 0.32 free-electron masses binds it by under 0.01 eV. No negative state was found to be stable in the gap (though the crossing (+1/−1) lies only 0.26 eV inside the conduction band).", "Counting from the valence-band top, the study from r²SCAN's energies, in the same gap, has (+1/0) shallow, under 0.01 eV from the conduction-band bottom by a hydrogen-like model.", "At a charge of +1, it has 6 O at 2.06 to 2.13 Å, where In had 6 O at 2.12 to 2.24 Å.", "In HSE06 some of the charge is in a band at a charge of 0, so that state is left out.", "At a charge of −1 the extra electrons spread widely from each of the search's usual starting structures that settled in PBEsol, whose conduction band lies too low. So four distorted starting structures were relaxed again at a k-point where that band lies 0.78 eV higher. The lowest structure that kept those electrons localised was relaxed in r²SCAN at the usual k-point, and kept them there too.", "These further numbers aren't settled. A state at a charge of 0 isn't counted, since some of the charge is in a band. If it is counted, then by HSE06's own states, at +1, 0 and −1, (+1/0) lies 0.32 eV inside the conduction band. The energy of so spread an electron depends on the cell. At its one k-point, the perfect crystal's lowest empty level lies 0.53 eV above the conduction-band bottom, and the electron gains up to 0.09 eV by exchange with itself."]}, "run_times": {"this_property": ["Our DFT code, r²SCAN single point (32 atoms, 30 k-points): 18 s on 4 vCPUs (AMD EPYC).", "Our DFT code, HSE06 single point with band energies (32 atoms, 30 k-points, bands at 3 k-points): 3.9 min on 16 vCPUs (AMD EPYC).", "Our DFT code, r²SCAN single point with band energies (32 atoms, 64 k-points, bands at 4 k-points): 13 s on 16 vCPUs (AMD EPYC).", "Our DFT code, r²SCAN DFPT Γ-point phonons, permittivity and Born charges with their ground state (32 atoms, 42 k-points, further k-points of its own for the field's response): 1.8 min on 16 vCPUs (AMD EPYC).", "pydefect, finite-size charge corrections, 18 runs: 2 to 4 s each on 4 vCPUs, summing to 46 s.", "Its runs, timed or not, include those on the perfect crystal, and the semilocal search for the defect's structures."]}}